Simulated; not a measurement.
{"formula": "LaPoI", "space_group": "Pmmn", "property": "refractive index and optical absorption", "method": {"name": "r²SCAN+rVV10 by independent particles, moved to HSE06's gap, without excitons, local fields, phonons or spin–orbit coupling", "program": "dft", "known_error": "In our tests on 54 crystals with direct gaps over 1.2 eV, it missed the refractive index measured below the gap by 3% on average, while Abbe numbers were about a quarter too high, and absorption near the edge was often only half the measured."}, "notes": ["Local fields would lower the index and the absorption most for light polarised perpendicular to its layers. In our tests on four layered semiconductors, that index less the one within the layers was 0.2 to 0.6 too high, so a large birefringence may be half the real one, and a small one many times too small or of the wrong sign. If p, d or f levels of Po and I form a band edge, spin–orbit coupling mixes them, which can brighten a weak or forbidden transition, though not one that parity forbids, and can shrink the spread between polarisations. r²SCAN+rVV10 misplaces the f levels of La, so the transitions from or to them are unreliable.", "The onsets share the error of HSE06's gap. We have no test against measurement on compounds of Po or At, and in our tests on 56 of Tl, Pb or Bi, HSE06 without spin–orbit coupling missed the measured gap by 0.5 eV on average, and was usually too wide.", "The remaining notes are on the crystal's structure and ground state.", "Nearly all the compounds of Po from which the hull is built are copies of like elements' compounds, so a missing competing phase is likelier than usual.", "Without spin–orbit coupling, the gap in r²SCAN+rVV10 of a compound of Pb, Bi or Po can be far wider than the real one, as it is in PbTe and Bi₂Te₃.", "With spin–orbit coupling a gap in r²SCAN+rVV10 is usually too narrow, so it needn't be nearer the real one than the gap without."], "caution": "Some of these results are doubtful; see the notes after them.", "structure": {"origin_choice": 2, "cell": {"a": 4.663, "b": 6.5, "c": 8.785}, "sites": [["La", "2a", 0.25, 0.25, 0.1496], ["Po", "2b", 0.25, 0.75, 0.118], ["I", "2b", 0.25, 0.75, 0.6034]], "relaxed_in": "r²SCAN+rVV10", "starting_structure": "a guess, made by putting other elements into another crystal's structure, with its cell estimated from like compounds, by learned potentials and a fit to DFT's volumes"}, "values": {"refractive_index_at_long_wavelengths": 2.52, "electronic_permittivity": 6.36, "refractive_index_at_589_nm": 2.89, "refractive_index_at_589_nm_by_polarisation": {"along a": 2.81, "along b": 3.18, "along c": 2.64}, "birefringence_at_long_wavelengths": 0.276, "birefringence_at_589_nm": 0.533, "abbe_number": null, "onset_of_direct_absorption_at_1_per_μm_eV": 2.62, "onset_above_band_gap_eV": 0.42, "onset_of_direct_absorption_at_10_per_μm_eV": 2.71, "direct_absorption_at_589_nm_per_μm": 0, "efficiency_of_an_ideal_solar_cell_0.5_μm_thick_by_direct_absorption_percent": 9.9}, "ground_state": {"method": "r²SCAN+rVV10", "program": "dft", "energy_above_hull_meV_per_atom": 72, "magnetic_order": "none"}, "notes_on_the_results": {"notes": ["Every transition is moved up by 0.26 eV, which makes the least direct gap 2.22 eV, as in HSE06. The band gap in HSE06 is 2.19 eV, and without phonons nothing is absorbed between the two.", "The transition across r²SCAN+rVV10's least direct gap, at Γ, is forbidden or nearly so: its Kane energy 2|p|²/m is under 0.01 eV. The first transition at that point whose mean Kane energy is 1 eV or more lies 0.58 eV higher.", "Direct absorption that is under 1 per μm, but can still matter in a thick piece, begins at the least direct gap of 2.22 eV.", "Some polarisation reaches 1 per μm at 2.51 eV, and at 2.73 eV all of them do, a spread of 0.22 eV. By axis, it is first reached at 2.51 eV along a, 2.61 eV along b and 2.73 eV along c.", "Up to 9 eV, the mean ε₂, smoothed by 0.1 eV, has peaks of 9.0 at 3.0 eV and 8.3 at 5.8 eV.", "The mean index rises by 0.5797 from 656 to 486 nm, for an Abbe number of 3.3, which doesn't count, since the crystal absorbs at or near those wavelengths.", "Sunlight (AM1.5G) offers 10.7 mA/cm² above the band gap of 2.19 eV, of which a film 500 nm thick on a mirror, with no reflection at its front, absorbs 5.7. With only the radiative loss of a perfect absorber with that gap, a film's efficiency would be 9.9%.", "Spin–orbit coupling, which is left out, narrows the least direct gap by 0.67 eV, and may move the onsets by as much. The absorption at 589 nm could then be much stronger. A solar cell's efficiency could be far from this one."]}, "run_times": {"this_property": ["HSE06 single point with band energies (6 atoms, 54 k-points, bands at 7 k-points): 19 s on 16 vCPUs (AMD EPYC).", "r²SCAN+rVV10 single point with independent-particle optics, 2 runs (6 atoms, 72 k-points): 31 s (1 k-point for the optics, 39 empty bands) and 5.4 min (69 empty bands, k·p interpolation between the k-points) on 4 vCPUs (Intel Xeon).", "Together these used 29 vCPU-minutes."]}}